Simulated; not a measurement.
{"formula": "CaNi2Ge", "space_group": "P6_3/mmc", "property": "plasma frequency and Fermi velocity", "method": {"name": "r²SCAN", "program": "The DFT code and BoltzTraP2 26.3.1", "known_error": "In our tests on 28 metals, its plasma frequencies missed the measured ones by 13% in the median and were mostly too high, most of all in the magnets Fe and FeSn, at 1.7 and 2.6 times the measured."}, "notes": ["BoltzTraP2 interpolated the bands from 816 irreducible k-points. The sums over the Fermi surface are at 300 K, without spin–orbit coupling. The plasma frequency is Drude's, unscreened. All electrons are taken to have one mean free path λ, which isn't calculated. Correlations that make electrons heavier are left out."], "structure": {"cell": {"a": 4.055, "c": 9.782}, "sites": [["Ca", "2c", "1/3", "2/3", 0.25], ["Ni", "4f", "1/3", "2/3", 0.5377], ["Ge", "2a", 0, 0, 0]], "relaxed_in": "r²SCAN", "starting_structure": "a calculated one from the Open Quantum Materials Database"}, "values": {"plasma_frequency_eV": 5.33, "rms_fermi_velocity_1e5_m_per_s": 5.91, "resistivity_times_mean_free_path_1e-16_ohm_m2": 10.7, "lowest_plasma_frequency_eV": 2.67, "highest_plasma_frequency_eV": 6.25, "resistivity_times_mean_free_path_along_best_axis_1e-16_ohm_m2": 7.95, "resistivity_times_mean_free_path_along_worst_axis_1e-16_ohm_m2": 34.3}, "ground_state": {"method": "r²SCAN", "program": "dft", "energy_above_hull_meV_per_atom": 1, "magnetic_order": "none"}, "notes_on_the_results": {"notes": ["The plasma frequency is 6.25 eV in the ab plane and 2.67 along c, with a root mean square of 5.33. On their own k-mesh, these sums have 0.54 states per eV and atom at the Fermi level.", "The resistivity times λ is 7.95 × 10⁻¹⁶ Ω m² in the ab plane and 34.3 along c, with a harmonic mean of 10.7."]}, "run_times": {"this_property": ["r²SCAN single point with band energies, 2 runs (8 atoms, 400 k-points): 14 s (bands at 57 k-points) and 21 s (bands at 120 k-points) on 4 vCPUs (AMD EPYC).", "r²SCAN single point with band energies, 5 runs (8 atoms, 400 k-points): from 8 s (bands at 336 k-points) to 18 s (bands at 320 k-points) on 16 vCPUs (AMD EPYC), summing to 71 s.", "BoltzTraP2, band interpolation and Boltzmann transport, 4 runs (8 atoms, 5 bands): from 5 s (57 irreducible k-points) to 9 s (816 irreducible k-points) on 4 vCPUs (Intel Xeon), summing to 24 s.", "Together these used 23 vCPU-minutes."]}}